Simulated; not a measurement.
{"film": "amorphous In–W oxide (In:W = 5:1)", "defect": "one added H", "series": "Added H atoms in amorphous In–W oxide (In:W = 5:1), from site to site", "method": "Plane-wave PAW DFT in our DFT code, at the one k-point (¼, ¼, ¼) and at the film's own fixed lattice. r²SCAN found the structures, with the middle of a smooth cutoff at 330 eV in the searches and then at 540 eV. HSE06, DD-PBE0 and HISS are single points at those structures, at 510 eV. DD-PBE0 has 1/ε∞ = 0.258 of exact exchange, by the film's calculated ε∞, and HISS is a double range-separated hybrid. An even number of electrons was relaxed without spin, and then tested for a lower magnetic state in r²SCAN, but in the hybrids' single points only at saddles with a narrow gap, and where W has about a fifth or more of r²SCAN's highest filled level. \"HSE06, relaxed\" is no single point, but has each structure converged again in HSE06. At each charge DFT relaxed starting structures about the site, and for a full shell that stayed there a learned potential proposed more. The lowest form at the site was taken, which needn't be the lowest in the cell. Where hops were searched, it then settled, step by step, into any lower minimum that it reaches with its electrons kept, either over less than 0.2 eV or, if that minimum is no hop away, by a way no higher than its lowest hop. Values are for the settled form unless they say otherwise. No search was made for single electrons on one or two W ions, which r²SCAN may not hold. H was searched throughout one sphere, of radius 3.5 Å about an O, so its forms lie at different places. At +1 it's a hydroxyl. At −1 it was searched as H⁻ on metal, and separately as a hydroxyl beside two electrons that metals trap within 4.2 Å of the H, and a level takes the lower of those in each method unless it says otherwise. That second search mostly began by drawing two metals together as the O between them made way, or by making room for a lone pair on any Sn, Sb or Ge. It had no learned potential, hops or settling, so how fast its form arises is unknown, and charge 0 wasn't started from it. A formation energy has the Fermi level at the conduction edge, counts O from ½O₂ and H from ½H₂ at rest, and has Kumagai and Oba's correction for a charge's images. A level (q/q′) is the Fermi level at which those charges tie. Levels are counted from the same method's conduction edge in the perfect cell, with its atoms at rest, so a negative one is in the gap and a positive one in the band. That edge is at Γ, from a 2×2×2 mesh. Electrons that spread over more than a quarter of the atoms are the band's, and give no value. Atoms' shares and charges, lengths and harmonic wavenumbers are r²SCAN's. A free energy adds the ideal gas and three modes for each atom that comes or goes, and no other change in the film's vibrations or edges. To see whether the glass itself had relaxed, each full shell's form was undone, with any missing O put back in the best of up to 25 holes. A form one hop away wasn't, and may include such a gain. It's the end of one of the lowest few hops, and others may end lower. A metal counts as bonded to O and to H within 2.65 and 2.45 Å for In and 2.55 and 2.25 Å for W. A bond to O is broken or made if it passes that by 0.15 Å on both sides. Coordinates are in Å from the O, the vacant site, the H or the middle of two H.", "film's_making": "The film is modelled by 6 cubic and periodic cells of 165 atoms, with no surface and no hydrogen of their own. They're fully oxidised (In at +3, W at +6), so no cation dopes them, and they have no carriers. A learned potential cooled each from a melt, at 30 K/ps from 1,900 to 700 K, at no pressure. Its cations began mixed at random, and cells so small can't show whether they would separate. r²SCAN relaxed the cells to zero pressure, though a cube keeps a shear stress, mostly of 1 to 2 GPa, and aged them: it put a vacancy (neutral, and +2) or a proton at each O, or a hydride beside each metal atom, relaxed, undid that and relaxed again, and kept forms that were over 0.04 eV lower with no O–O or metal–metal bond. A wider search can still find lower ones. A sputtered or ALD film isn't made so, and its structure may differ.", "known_errors": "A random sample of defects was repeated, across some tens of amorphous oxides of In or Sn with various other cations. At the same structures, 34 r²SCAN levels differed in VASP by 0.03 eV, and 70 formation energies by 0.05 (root mean squares; 2 and 4% of the gap). From each method's conduction edge, 136 levels lay on average 0.53 eV higher in r²SCAN than in the RPA with G₀W₀'s edge, and 0.38 higher in HSE06 (20 and 14% of G₀W₀'s gap). DD-PBE0's and HISS's differed from the RPA's by 2 and 4% of it (root mean squares), though their gaps are 19 and 23% wider. None of those was a one-electron level, or that of a hydroxyl's own search. At 16 sites in ten oxides with other cations than In, Ga and Zn, about 50% more starts were added to r²SCAN's search for a hydroxyl at −1. Fourteen kept their energy within 0.05 eV. One came out 0.09 eV higher, and one 0.74 lower, which lowers its level by about a third of r²SCAN's gap. The following tests are of the same methods in amorphous In–Ga–Zn oxides. At 34 sites r²SCAN's search was repeated with twice the effort and another seed. Of their 60 forms, 49 kept their energy within 0.05 eV. Seven came out lower, by up to 0.4 eV (about 30% of r²SCAN's gap), and four higher, by up to 0.75. Forms in five compositions were relaxed again in cells eight times as large, in r²SCAN at the lower cutoff and with no new search. Some bare vacancies then gave their electrons to the band, and fell by 0.4 to 1.5 eV (30% of r²SCAN's gap or more), so the small cell can hold forms that a film wouldn't. They were all three neutral ones whose filled level lay within 0.3 eV of the conduction edge, three of 13 from there to 0.7, and seven of nine at +1 within 0.6, but none of 13 deeper forms. With electrons kept at the defect, 39 levels moved by 0.05 eV (root mean square; 4% of that gap), and 81 formation energies by 0.06, but 20 others, in which more than five atoms move over 0.5 Å, by 0.18 (15%). Those tests were made before the hydroxyl was searched at −1. With about twice the starts its energy stayed within 0.05 eV at 17 of 24 sites, fell at six, by up to 0.3 eV (about 25% of r²SCAN's gap), and rose at one, by 0.4. A site then also starts from the whole cell's other minima, which lowered about one in eight, by a median of 0.3 eV and up to 1.2. Others may be missed by as much. In cells eight times as large, 20 forms with two electrons trapped beside one H were relaxed again too. Five of the nine whose filled level lay over r²SCAN's conduction edge or within 0.3 eV of it gave them to the band, but none of 11 deeper ones. With their electrons kept, their levels moved by 0.05 eV (root mean square; 3% of r²SCAN's gap). With the hydroxyl, 13 r²SCAN levels differed in VASP by 0.02 eV (2% of the gap), and 11 lay on average 0.57 eV over the RPA's, HSE06's 0.36 over, DD-PBE0's 0.04 under and HISS's 0.06 over (19, 12, 1 and 2% of G₀W₀'s gap). The correction for images puts its whole charge at the H, which by a model of two point charges lowers its level by about 0.02 eV.", "lab_check": "Nothing that this method gives for defects in this film has been checked against measurements. Against six measured amorphous oxides with Sn or Mg, HSE06's gaps were on average 31% too narrow, and HISS's and DD-PBE0's 12 and 15% off (root mean squares). What follows is of the same method in oxides of In, Ga and Zn alone. We found no measured thermodynamic level or formation energy of this defect in an amorphous film, so those and their trends with composition are unchecked. r²SCAN and HSE06 make H a shallow donor in crystalline ZnO, In₂O₃ and β-Ga₂O₃, as H or muonium is observed to be, while DD-PBE0 and HISS put its (+1/−1) level 0.3 eV under β-Ga₂O₃'s conduction edge. In dense amorphous InGaZnO₄ each method makes the lowest H⁺ stabler than the lowest H⁻ up to the conduction edge, in all eight cells, and in HSE06 no neutral atom was stable at any of 58 sites, as measured carriers and muons imply. A hydroxyl beside two trapped electrons, which was searched after that check, is stabler than the cell's lowest H⁺ at the edge in one of them in DD-PBE0 and HISS, and in none in r²SCAN or HSE06. With no bar set, H⁻'s filled level there (at the 50 or so sites where it stood out from the valence band) was on average 27% shallower in HSE06 than a measured state that grows with H but may be OH's, and 3 to 6% deeper in HISS and DD-PBE0. Five of hydrogen's harmonic wavenumbers in crystalline ZnO and In₂O₃ were 5.3% from measured ones in r²SCAN (root mean square, with the stretches' anharmonicity taken out), which just misses our bar of 5%. HSE06's gap of amorphous InGaZnO₄ is 21% under measured ones, and DD-PBE0's and HISS's are 8 to 9% over.", "cell": {"atoms": "In50 W10 O105", "side_Å": 13.16, "film's_density_g/cm³": 6.73}, "site": "cell 4, site 128, an O that was chosen at random, apart from its cell's others", "cell's_gap_eV": {"r²SCAN": 1.85, "HSE06": 2.85, "DD-PBE0": 3.64, "HISS": 3.75, "HSE06, relaxed": 2.94}, "calculated_static_permittivity_in_the_correction": 15.1, "charges": [{"charge": "+1", "starting_structures": "53, of which 15 went to another place or bonding", "hydrogen_is": "a hydroxyl", "hydrogen": [{"nearest_O_Å": 0.969, "next_O_Å": 2.25, "between_those_O_Å": 2.99, "nearest_O's_metals": "In at 2.16 Å (6 O), In at 2.17 Å (6 O)", "Bader_charge_e": 0.58}], "from_the_chosen_site_Å": 3.79, "film's_change": {"furthest_move": "In by 0.44 Å", "bonds_broken": "1 In–O", "bonds_made": "1 In–O"}, "atoms_within_3.5_Å_xyz": "H 0.00 0.00 0.00; O -0.59 -0.77 0.01; O 1.60 0.68 1.44; In -2.57 0.11 -0.11; In 0.43 -2.47 -0.86; O -1.72 1.84 -0.99; O 1.92 -0.88 -1.69; In 1.09 -1.10 2.39; In 2.86 0.38 -0.18; O 1.47 -2.52 0.92; O 0.66 3.02 -0.27; O -2.47 1.01 1.74", "H's_wavenumbers_cm⁻¹": [3696, 985, 489], "formation_energy_eV": {"r²SCAN": -0.8, "HSE06": -0.72, "DD-PBE0": -0.38, "HISS": -0.52, "HSE06, relaxed": -0.65}, "of_which_the_images'_correction_in_r²SCAN_eV": 0.1, "to_add_for_a_free_energy_eV": {"for its H, against 0.05 bar of H₂": {"100 °C": 0.43, "250 °C": 0.55}}}, {"charge": "0", "searched_without": "any start from the hydroxyl beside trapped electrons, which with one electron may be a form too, and the lowest", "starting_structures": "2, of which 2 gave electrons to the conduction band", "no_form": "r²SCAN found none here, and the hybrids weren't tried."}, {"charge": "−1", "searched_as": "H⁻ on metal", "starting_structures": "45, of which 11 went to another place or bonding and 6 gave electrons to the conduction band", "hydrogen_is": "H on metal", "hydrogen": [{"nearest_O_Å": 2.688, "its_metals": "In at 1.83 Å (5 O), In at 2.26 Å (4 O)", "Bader_charge_e": -0.44}], "from_the_chosen_site_Å": 2.73, "film's_change": {"furthest_move": "In by 0.68 Å", "move_over_0.5_Å": "4 In", "bonds_broken": "3 In–O", "bonds_made": "2 In–O"}, "atoms_within_3.5_Å_xyz": "H 0.00 0.00 0.00; In -1.18 -0.87 -1.09; In 1.52 1.66 -0.15; O -1.07 -2.37 0.68; O 0.64 2.01 1.70; O 0.56 1.76 -2.02; O 1.59 -1.06 2.08; O 0.49 -1.66 -2.24; O -2.23 1.04 -1.43; O -2.40 0.64 1.47; O 2.68 0.19 -1.11; W 0.48 -2.48 1.73; In 0.45 0.53 3.26; O -0.83 -1.26 2.99; In 1.65 0.21 -2.93; In -1.30 2.74 1.56", "H's_wavenumbers_cm⁻¹": [1406, 792, 657], "highest_filled_Kohn–Sham_level_with_over_8%_on_H,_where_near_or_over_the_valence_edge_eV": {"r²SCAN": -1.59, "HSE06": -2.4, "DD-PBE0": -3.17, "HISS": -3.17}, "formation_energy_eV": {"r²SCAN": 0.95, "HSE06": 0.74, "DD-PBE0": 0.37, "HISS": 0.27}, "of_which_the_images'_correction_in_r²SCAN_eV": 0.11, "to_add_for_a_free_energy_eV": {"for its H, against 0.05 bar of H₂": {"100 °C": 0.29}}}, {"charge": "−1", "searched_as": "a hydroxyl beside two trapped electrons", "starting_structures": "88, of which 21 went to another place or bonding, 30 gave electrons to the conduction band and 9 trapped their charge elsewhere in the film. The structure given was relaxed from a minimum of another search in this cell", "hydrogen_is": "a hydroxyl", "hydrogen": [{"nearest_O_Å": 0.986, "next_O_Å": 1.8, "between_those_O_Å": 2.59, "nearest_O's_metals": "In at 2.24 Å (5 O), In at 2.35 Å (5 O), In at 2.38 Å (6 O)", "Bader_charge_e": 0.61}], "trapped_electrons": {"of_the_highest_filled_level": "In with 4 O has 24% (and gains 0.63 e), In with 3 O has 17% (and gains 0.43 e)", "closest_of_those_metals": "In–In at 2.77 Å, against 3.82 in the perfect film"}, "from_the_chosen_site_Å": 1.79, "film's_change": {"furthest_move": "In by 1.71 Å", "move_over_0.5_Å": "2 In and 3 O", "bonds_broken": "4 In–O", "bonds_made": "2 In–O and 2 W–O"}, "atoms_within_3.5_Å_xyz": "H 0.00 0.00 0.00; O 0.79 0.52 -0.27; O -1.77 0.15 -0.25; In -0.97 1.99 -0.90; In 1.88 -0.95 -1.57; O 0.54 -2.51 -1.24; In 2.42 0.70 1.42; O -0.91 2.86 0.99; O 1.03 1.02 2.89; O -1.94 -0.19 2.71; O 3.33 -0.26 -0.25; In -2.69 -0.40 -2.11; In -0.87 1.87 2.78; O -1.48 1.12 -2.93", "H's_wavenumbers_cm⁻¹": [3353, 1005, 923], "trapped_electrons'_Kohn–Sham_level_eV": {"r²SCAN": -0.74, "HSE06": -1.29, "DD-PBE0": -2.02, "HISS": -1.75, "HSE06, relaxed": -1.39}, "formation_energy_eV": {"r²SCAN": 0.2, "HSE06": -0.11, "DD-PBE0": -0.45, "HISS": -0.42, "HSE06, relaxed": -0.13}, "of_which_the_images'_correction_in_r²SCAN_eV": 0.08, "to_add_for_a_free_energy_eV": {"for its H, against 0.05 bar of H₂": {"100 °C": 0.44}}, "relaxed_at_+1,_in_r²SCAN_at_the_lower_cutoff": {"over_the_form_given_at_+1_eV": 0.58, "film's_furthest_atom_from_its_first_place_Å": 1.03}}], "level_(+1/−1)_from_the_conduction_edge_eV": {"r²SCAN": 0.5, "HSE06": 0.31, "DD-PBE0": -0.03, "HISS": 0.05, "HSE06, relaxed": 0.26}, "that_level_with_each_form_at_−1_eV": {"searched as H⁻ on metal": {"r²SCAN": 0.88, "HSE06": 0.73, "DD-PBE0": 0.38, "HISS": 0.39}, "searched as a hydroxyl beside two trapped electrons": {"r²SCAN": 0.5, "HSE06": 0.31, "DD-PBE0": -0.03, "HISS": 0.05, "HSE06, relaxed": 0.26}}, "stable_charge_at_the_conduction_edge,_before_any_hop": {"r²SCAN": "+1", "HSE06": "+1", "DD-PBE0": "−1", "HISS": "+1", "HSE06, relaxed": "+1"}, "those_methods_agree_on_it": false, "notes": ["At charge +1, it settled outside the places or the bonding that were searched, and the values are for where it went.", "In the first form at −1, relaxing in HSE06 led to another structure, with a move of 0.9 Å, so that has no value.", "In the second form at −1, the film doesn't go back once the defect is undone, but in r²SCAN stays 0.25 eV over where it began."], "note_on_the_runs": "A run of rough relaxations has up to four, with the time of all and the steps of the longest.", "run_times": ["rough r²SCAN relaxations of a search, in our DFT code, 58 runs (165 to 166 atoms): 79 to 2,061 s each on 4 vCPUs (AMD EPYC, AMD EPYC 9755, Intel Xeon).", "relaxations with a learned potential, and not DFT, 2 runs (166 atoms): 9 to 10 s each on one shared H100.", "r²SCAN relaxation and single point, in our DFT code, 5 runs (165 to 166 atoms): 247 to 888 s each on 8 vCPUs (AMD EPYC, Intel Xeon).", "single points in HSE06, DD-PBE0, HISS, with the search for lower states, in our DFT code, 4 runs (165 to 166 atoms): 46 to 49 s each on one H100.", "HSE06 relaxation and single point, in our DFT code, 4 runs (165 to 166 atoms): 27 to 41 s each on one H100.", "r²SCAN force constants by finite differences, in our DFT code, 3 runs (166 atoms): 357 to 842 s each on 8 vCPUs (AMD EPYC, Intel Xeon).", "the molecule H₂ in each method, in our DFT code (2 atoms): 44 s on one H200.", "single points in r²SCAN, HSE06, DD-PBE0, HISS, with the search for lower states, in our DFT code (165 atoms): 135 s on one H100.", "single points in HSE06, with the search for lower states, in our DFT code (165 atoms): 40 s on one H100."]}